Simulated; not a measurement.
{"formula": "Ru5Ir", "space_group": "P-62m", "property": "Mössbauer parameters", "of": {"nucleus": "193Ir"}, "method": {"name": "r²SCAN", "program": "dft", "known_error": "These runs use's own PAW data, which differ from the ground state's."}, "notes": ["Spin–orbit coupling is left out, which can move the gradients at and beside Ir. In our tests it moved some heavy elements' by next to nothing, and Bi's in Bi₂Se₃ by over half."], "structure": {"cell": {"a": 4.693, "c": 4.278}, "sites": [["Ru", "2c", "1/3", "2/3", 0], ["Ru", "3g", 0.3353, 0, 0.5], ["Ir", "1a", 0, 0, 0]], "relaxed_in": "r²SCAN", "starting_structure": "a calculated one from the Alexandria database"}, "values": {"sites": {"Ir": {"isomer_shift_mm_per_s": 1.1, "quadrupole_splitting_mm_per_s": -0.28, "Vzz_1e21_V_per_m2": -1.8, "asymmetry": 0, "Vzz_axis": "along c"}}}, "ground_state": {"method": "r²SCAN", "program": "dft", "energy_above_hull_meV_per_atom": 0, "magnetic_order": "none"}, "notes_on_the_results": {"notes": ["The parameters are for atoms at rest. Velocities are for the γ ray of 73 keV. The splitting has the sign of eQVzz, for the ground level's tabulated quadrupole moment Q of +751 mb (Stone, IAEA, INDC(NDS)-0833, 2021).", "By Löwdin's projections in the DFT code, Ir's d orbitals hold 7.79 electrons, and dxy + dx²−y² − (dxz + dyz)/2 − dz² is +0.04, with z along the axis of Vzz. These counts move charge from anions to cations, so they compare only between sites with like neighbours, and to about 0.03 electron. A positive imbalance makes Vzz more positive, but uneven p orbitals, which aren't counted, often outweigh it.", "The isomer shift is against Ir metal, from the density at the nucleus by a straight line that is fitted to the measured shifts of 7 sites. So few sites make the known error itself unsure, and five of them are complex ions, which we calculated in salts of our own choice."]}, "run_times": {"this_property": ["r²SCAN single point with electric field gradients (6 atoms, 5,700 k-points): 92 s on 4 vCPUs (Intel Xeon).", "r²SCAN single point with electric field gradients on a coarser k-mesh as a check (6 atoms, 2,940 k-points): 44 s on 4 vCPUs (Intel Xeon).", "r²SCAN single point (6 atoms, 1,452 k-points): 21 s on 4 vCPUs (AMD EPYC).", "Together these used 10 vCPU-minutes."]}}